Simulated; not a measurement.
{"formula": "LaPt2GaAl", "space_group": "P4/nmm", "property": "relaxed structure and formation energy", "method": {"name": "r²SCAN", "program": "our DFT code", "known_error": "On alloys and other crystals with few anions or none in our tests, it missed measured formation enthalpies by 0.05 eV per atom and volumes by 1.5% on average. Its competing phases and elements may have used any of our builds. Put on one zero, their energies agreed within 0.13 meV per atom in nine of ten, but about one magnetic run in fifty ended in another state."}, "notes": ["A learned potential took the relaxation's first steps, and DFT finished it. No distortion of lower symmetry was looked for, except any that an order of spins or orbitals brings, so the crystal may be unstable against one.", "The values with spin–orbit coupling rest on a further run, with no atom moved. All the others leave it out. In our tests on six compounds, our DFT code and VASP differed by 0.01 eV per atom on average in the coupling's effect on the formation energy.", "The hull is built from a list of measured and predicted phases of these elements, in the same method. Most of those were relaxed by a learned potential and then loosely by DFT, which in a few left the potential's cell as it was.", "In our tests the cohesive energies of 22 transition metals missed by 0.4 eV per atom on average, and a compound carries its elements' errors in proportion.", "The states at the Fermi level are averaged over about 0.1 eV.", "A label such as Pt1 counts that element's sites, in the structure's order.", "The formation energy is relative to double hcp La, fcc Pt, α-Ga and fcc Al."], "caution": "Some of these results are doubtful; see the notes after them.", "structure": {"origin_choice": 2, "cell": {"a": 4.413, "c": 10.037}, "sites": [["La", "2c", 0.25, 0.25, 0.2534], ["Pt", "2a", 0.75, 0.25, 0], ["Pt", "2c", 0.25, 0.25, 0.6326], ["Ga", "2b", 0.75, 0.25, 0.5], ["Al", "2c", 0.25, 0.25, 0.8787]], "relaxed_in": "r²SCAN", "before_relaxation": {"source": "a calculated one from the Open Quantum Materials Database", "space_group": "P4/nmm", "origin_choice": 2, "cell": {"a": 4.434, "c": 10.091}, "sites": [["La", "2c", 0.25, 0.25, 0.2522], ["Pt", "2a", 0.75, 0.25, 0], ["Pt", "2c", 0.25, 0.25, 0.6328], ["Ga", "2b", 0.75, 0.25, 0.5], ["Al", "2c", 0.25, 0.25, 0.8775]]}}, "values": {"formation_energy_eV_per_atom": -1.144, "energy_above_hull_meV_per_atom": 0, "cohesive_energy_eV_per_atom": 5.49, "band_gap_eV": 0.0, "states_at_fermi_level_per_eV_per_atom": 0.62, "unenhanced_sommerfeld_coefficient_mJ_per_K2_per_mol_of_atoms": 1.45, "density_g_per_cm3": 10.63, "volume_Å3_per_atom": 19.54, "magnetic_order": "none", "formation_energy_with_spin_orbit_eV_per_atom": -1.126, "band_gap_with_spin_orbit_eV": 0.0, "states_at_fermi_level_with_spin_orbit_per_eV_per_atom": 0.59, "dimensions_of_bonding": 3, "is_polar": false, "nearest_neighbours_Å": {"Pt–Al": 2.47, "Pt–Ga": 2.58, "La–Ga": 3.32}, "neighbours": {"La": "4 Ga at 3.32 Å, 8 Pt (4 at 3.32 and 4 at 3.37 Å) and 4 Al at 3.39 Å", "Pt1": "4 Al at 2.52 Å, 4 Pt at 3.12 Å and 4 La at 3.37 Å", "Pt2": "1 Al at 2.47 Å, 4 Ga at 2.58 Å and 4 La at 3.32 Å", "Ga": "4 Pt at 2.58 Å, 4 Ga at 3.12 Å and 4 La at 3.32 Å", "Al": "5 Pt (1 at 2.47 and 4 at 2.52 Å) and 4 La at 3.39 Å"}, "shortest_distances_of_other_pairs_Å": {"Al–Al": 3.96}, "lowest_mixture_of_other_formulas": [{"formula": "LaPt2Al2", "space_group": "I4/mmm", "share_of_atoms": 0.5, "formation_energy_eV_per_atom": -1.206, "structure_is_from": "Alexandria"}, {"formula": "LaPt2Ga2", "space_group": "P4/nmm", "share_of_atoms": 0.5, "formation_energy_eV_per_atom": -1.074, "structure_is_by_analogy": true}], "energy_above_that_mixture_meV_per_atom": -3}, "notes_on_the_results": {"notes": ["In a separate calculation of its elastic constants at 0 K, a strain lowered the structure's energy, so it came out mechanically unstable. These values are for it undistorted.", "Another structure of this formula, one built by analogy with a form of LaPt₂AlSi, in space group P4/nmm too but with its atoms arranged differently, lies 11 meV per atom above the crystal.", "No lower state came from starting with parallel or opposed spins."]}, "run_times": {"relaxation_and_ground_state": ["The learned potential PET-MAD, first guess at the structure, which DFT may not use (10 atoms): 15 s on 4 vCPUs (AMD EPYC).", "Our DFT code, r²SCAN single point, 8 runs (10 atoms): from 9 s (196 k-points, light settings) to 24 s (192 k-points, spin-polarised, light settings) on 4 vCPUs (AMD EPYC), summing to 2.4 min.", "Our DFT code, r²SCAN single point, 4 runs (20 atoms, spin-polarised, light settings): from 11 s (98 k-points) to 19 s (96 k-points) on 16 vCPUs (AMD EPYC), summing to 59 s.", "Our DFT code, r²SCAN relaxation (10 atoms, 196 k-points, 5 steps): 23 s on 4 vCPUs (AMD EPYC).", "Our DFT code, r²SCAN relaxation (10 atoms, 432 k-points, 5 steps): 14 s on 16 vCPUs (AMD EPYC).", "Our DFT code, r²SCAN single point with band energies (10 atoms, 256 k-points, bands at 115 k-points): 11 s on 16 vCPUs (AMD EPYC).", "Our DFT code, r²SCAN single point with density of states (10 atoms, 147 k-points, 1,176-point k-mesh for the density of states): 9 s on 16 vCPUs (AMD EPYC).", "Our DFT code, r²SCAN+SOC single point with density of states (10 atoms, 147 k-points, 1,176-point k-mesh for the density of states): 29 s on 16 vCPUs (AMD EPYC).", "Together these used 45 vCPU-minutes."]}}